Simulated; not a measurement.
{"formula": "Y3VO6", "space_group": "R-3", "property": "relaxed structure and formation energy", "method": {"name": "r²SCAN+U (U = 1 eV on V)", "program": "dft", "known_error": "On oxides and halides with a U in our tests, it missed measured formation enthalpies by 0.03 eV per atom and volumes by 1% on average. Its competing phases and elements may have used any of our builds. Put on one zero, their energies agreed within 0.13 meV per atom in nine of ten, but about one magnetic run in fifty ended in another state."}, "notes": ["A learned potential took the relaxation's first steps, and DFT finished it. No distortion of lower symmetry was looked for, except any that an order of spins or orbitals brings, so the crystal may be unstable against one.", "The hull is built from a list of measured and predicted phases of these elements, in the same method. Most of those were relaxed by a learned potential and then loosely by DFT, which in a few left the potential's cell as it was.", "The energies of the metals with a U, and of O₂, F₂ and Cl₂, each have a shift that is fitted to measured formation enthalpies.", "A label such as V1 counts that element's sites, in the structure's order.", "The formation energy is relative to hcp Y (ferromagnetic in r²SCAN, unlike the real metal; the moments lower that metal by about 40 meV per Y atom), V's fitted energy and O₂'s fitted energy.", "Our list of phases has no other structure of this formula, so none was compared.", "In our tests on oxides, the gap in r²SCAN with a U missed measured ones by 0.5 eV on average, and was about as often too wide as too narrow.", "r²SCAN+U can choose the wrong magnetic order, or give one to a crystal that really has none."], "caution": "Some of these results are doubtful; see the notes after them.", "structure": {"cell": {"a": 9.382, "c": 10.703}, "sites": [["Y", "18f", 0.0426, 0.2679, 0.2019], ["V", "3a", 0, 0, 0], ["V", "3b", 0, 0, 0.5], ["O", "18f", 0.0278, 0.1847, 0.8849], ["O", "18f", 0.028, 0.2038, 0.4027]], "relaxed_in": "r²SCAN+U (U = 1 eV on V)", "before_relaxation": {"source": "a calculated one from the Alexandria database", "space_group": "R-3", "cell": {"a": 9.473, "c": 10.852}, "sites": [["Y", "18f", 0.0421, 0.2673, 0.203], ["V", "3a", 0, 0, 0], ["V", "3b", 0, 0, 0.5], ["O", "18f", 0.0278, 0.1846, 0.8836], ["O", "18f", 0.0282, 0.2055, 0.4034]]}}, "values": {"formation_energy_eV_per_atom": -3.6, "energy_above_hull_meV_per_atom": 22, "band_gap_eV": 1.55, "gap_is_direct": false, "least_direct_gap_eV": 1.57, "density_g_per_cm3": 5.05, "volume_Å3_per_atom": 13.6, "magnetic_order": "ferromagnetic", "kind_of_order_is_decided_in_this_method": false, "net_moment_μB_per_formula_unit": 2.0, "dimensions_of_bonding": 3, "is_polar": false, "nearest_neighbours_Å": {"V–O": 2.03, "Y–O": 2.22}, "neighbours": {"Y": "6 O at 2.22 to 2.31 Å", "V1": "6 O at 2.03 Å [VO₆ octahedron]", "V2": "6 O at 2.08 Å [VO₆ octahedron, angles 83 to 97°]", "O1": "1 V at 2.03 Å and 3 Y (2 at 2.26 and 1 at 2.29 Å)", "O2": "1 V at 2.08 Å and 3 Y (1 at 2.22 and 2 at 2.31 Å)"}, "shortest_distances_of_other_pairs_Å": {"Y–V": 3.18, "Y–Y": 3.44}, "lowest_mixture_of_other_formulas": [{"formula": "Y2O3", "space_group": "Ia-3", "share_of_atoms": 0.5, "formation_energy_eV_per_atom": -3.96, "structure_is_from": "the Materials Project"}, {"formula": "YVO3", "space_group": "Pnma", "share_of_atoms": 0.5, "formation_energy_eV_per_atom": -3.285}], "energy_above_that_mixture_meV_per_atom": 22}, "notes_on_the_results": {"notes": ["Another state ties with parallel spins, which are shown by convention.", "The lowest orders that were compared lie within 1 meV per magnetic atom of each other, so in this method the crystal would order only below about 10 K, if at all, unless other pairs of spins couple more strongly.", "Through its 6 O, Y shares edges with 4 Y and 2 V, and corners with 4 Y (Y–O–Y 118 to 126°) and 2 V. Through its 6 O, each V shares edges with 6 Y, and corners with 6 Y.", "The relaxed crystal is itself among the listed phases, one from Alexandria.", "The magnetic order is undecided, since the lowest states are too close to rank with confidence.", "Occupations of the d shells' natural orbitals, out of 1 for each spin, with U = 1 eV on V: V1, majority 0.98 × 2, 0.25 × 2, 0.13 and minority 0.22 × 2, 0.10, 0.08 × 2; V2, majority 0.99 × 2, 0.24 × 2, 0.11 and minority 0.21 × 2, 0.08, 0.07 × 2.", "The electrons with a U may settle in several states, and this is the lowest that a search found in this cell.", "The band gap is indirect, from the zone-boundary point k = (0.5, 0.5, 0) to the zone-boundary point k = (0, 1, 0.5). Both edges of the gap belong to the majority spin. The least direct gap within one spin lies at the zone-boundary point k = (0.5, 0.5, 0). Here k is in the reciprocal axes of the conventional cell."]}, "run_times": {"relaxation_and_ground_state": ["The learned potential PET-OMat, first guess at the structure, which DFT may not use (20 atoms): 7 s on 4 vCPUs (Intel Xeon).", "r²SCAN+U single point, 7 runs (20 atoms, spin-polarised): from 8 s (3×3×3 k-mesh, light settings) to 19 s (54 k-points) on 4 vCPUs, summing to 85 s.", "r²SCAN+U single point, 7 runs (spin-polarised): from 13 s (20 atoms, 160 k-points) to 49 s (80 atoms, 16 k-points, light settings) on 16 vCPUs (AMD EPYC), summing to 2.9 min.", "r²SCAN+U single point (40 atoms, 80 k-points, spin-polarised): 7 s on one H100 GPU.", "r²SCAN+U search for the lowest filling of the orbitals, 2 runs (20 atoms, 3×3×3 k-mesh, spin-polarised, light settings): 15 s to 3.2 min each on 4 vCPUs (Intel Xeon 6975P-C).", "r²SCAN+U relaxation (20 atoms, 54 k-points, spin-polarised, 5 steps): 30 s on 4 vCPUs (Intel Xeon 6975P-C).", "r²SCAN+U single point (20 atoms, 54 k-points, light settings): 12 s on 4 vCPUs (AMD EPYC).", "r²SCAN+U single point (20 atoms, 54 k-points, light settings): 29 s on 16 vCPUs (AMD EPYC).", "r²SCAN+U single point with band energies (20 atoms, 160 k-points, bands at 56 k-points, spin-polarised): 15 s on 16 vCPUs (AMD EPYC).", "r²SCAN+U single point with band energies (20 atoms, 160 k-points, bands at 60 k-points, spin-polarised): 60 s on 4 vCPUs (Intel Xeon).", "Together these used 85 vCPU-minutes and 7 s of an H100."]}}